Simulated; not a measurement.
{"formula": "V0.25Nb0.75Pt2", "space_group": "Immm", "property": "random alloy", "of": {"alloy": "V1-xNbxPt2", "x": 0.75}, "method": {"name": "r²SCAN on a special quasirandom cell of 60 atoms, at 0 K and without the entropy of mixing", "program": "The DFT code, and icet 4.0 for the arrangement", "known_error": "We have no test on such alloys, and in our tests on eight alloys of two metals, the mixing energy missed the measured or fitted one by 17 meV per atom on average, and by 48 in Cu–Au."}, "notes": ["In our tests on metals, r²SCAN made strong magnets' moments 14% too large on average, and gave moments to many that have no magnetic order, which can also shift a mixing energy.", "The distances are means over each shared site's 12 nearest atoms.", "The formation energy is relative to bcc Nb, bcc V and fcc Pt.", "Our list of phases has no other structure of this formula, so none was compared."], "values": {"mixing_energy_meV_per_atom": 6.7, "interaction_parameter_eV_per_shared_site": 0.107, "formation_energy_eV_per_atom": -0.725, "net_spin_moment_μB_per_atom": null, "mean_sizes_of_spin_moments_in_atomic_spheres_μB": {"V": 0.85}, "density_g_per_cm3": 16.87, "volume_Å3_per_atom": 15.51, "volume_above_vegards_law_percent": 0.1, "mean_nearest_neighbour_distances_Å": {"V–V": 2.65, "V–Nb": 2.75, "V–Pt": 2.78, "Nb–Nb": 2.84, "Nb–Pt": 2.8}}, "structure": {"cell": {"a": 2.792, "b": 3.93, "c": 8.481}, "sites": [[{"V": 0.25, "Nb": 0.75}, "2a", 0, 0, 0], ["Pt", "4i", 0, 0, 0.3364]], "relaxed_in": "r²SCAN", "starting_structure": "one between the relaxed VPt2 and NbPt2, both begun in the structure of VPt2, which is a measured one from the Crystallography Open Database"}, "ground_state": {"method": "r²SCAN", "program": "dft", "energy_above_hull_meV_per_atom": 14}, "notes_on_the_results": {"notes": ["Among measured and predicted phases the hull is of NbPt2 (Immm), NbPt3 (Pmmn) and VPt (Pmma), and lies 7 meV per atom below the end members in this structure, from which the mixing energy is taken.", "The mixing energy takes the end members on the cell's own k-points, and would be 7.0 meV per atom with them on their usual meshes. In our tests on small cells of metals, the k-points left errors of up to 4 meV per atom in the mixing energy.", "The cell's spins were started in the antiferromagnetic order that was found for VPt2. No other start was tried, so a lower state may exist, and a real alloy's spins may be disordered. The mixing energy is taken from each end member's own lowest state, which for NbPt2 has no moments.", "The cell's net moment of 0.01 μB per atom doesn't count as a value, since it depends on how this one arrangement shares the atoms between the two directions of spin.", "The structure is the supercell's average, in VPt2's symmetry, and the atoms lie up to 0.07 Å from its sites. A learned potential took the relaxation's first steps, and DFT finished it."]}, "run_times": {"this_property": ["r²SCAN single point, 26 runs: from 2 s (3 atoms, 648 k-points, light settings) to 3.8 min (6 atoms, 480 k-points, spin-polarised, light settings) on 4 vCPUs, summing to 15 min.", "r²SCAN single point, 2 runs (6 atoms, spin-polarised): 47 s (972 k-points) and 1.7 min (1,200 k-points) on 16 vCPUs (AMD EPYC).", "r²SCAN single point (60 atoms, 120 k-points, spin-polarised): 84 min on 32 vCPUs (AMD EPYC).", "r²SCAN relaxation, 5 runs (3 atoms, 960 k-points, 6 steps): from 17 s to 2.4 min (spin-polarised) on 4 vCPUs, summing to 6.7 min.", "r²SCAN relaxation, 9 runs: from 36 s (3 atoms, 4,608 k-points, 7 steps) to 3.7 h (60 atoms, 48 k-points, spin-polarised, 6 steps) on 16 vCPUs, summing to 4.0 h.", "r²SCAN relaxation, with its SCF unconverged, 2 runs (6 atoms, 432 k-points, spin-polarised): 61 to 62 s each on 16 vCPUs (AMD EPYC).", "r²SCAN single point with band energies (6 atoms, 972 k-points, bands at 654 k-points, spin-polarised): 27 s on 16 vCPUs (AMD EPYC).", "r²SCAN single point with band energies (3 atoms, 960 k-points, bands at 645 k-points): 11 s on 4 vCPUs (AMD EPYC).", "r²SCAN single point with density of states (6 atoms, 6×6×6 k-mesh, 12×12×12 k-mesh for the density of states, spin-polarised): 12 s on 16 vCPUs (AMD EPYC).", "r²SCAN+SOC single point with density of states (6 atoms, 6×6×6 k-mesh, 12×12×12 k-mesh for the density of states): 60 s on 16 vCPUs (AMD EPYC).", "The learned potential PET-MAD, first guess at the structure, which DFT may not use (3 atoms): 11 s on 4 vCPUs (AMD EPYC).", "The learned potential PET-OMat, relaxations of the shaken end members, with the choice of their supercell (60 atoms): 15 s on 4 vCPUs (AMD EPYC).", "icet and the learned potential PET-OMat, search for a special quasirandom structure, and its relaxation to start DFT from (60 atoms): 20 s on 4 vCPUs (AMD EPYC).", "Together these used 112 vCPU-hours.", "Of these, the runs added for a random alloy's supercell (methods run: r²SCAN, a learned potential) used 111 vCPU-hours.", "A calculation may also rest on runs that weren't added for it.", "Its runs, timed or not, include those on its pure end members."]}}